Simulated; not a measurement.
{"formula": "Sr4CaO5", "space_group": "I4/m", "property": "point defect", "of": {"defect": "La on Ca's site"}, "method": {"name": "r²SCAN supercell at one k-point, searched from several starting structures in PBEsol, relaxed in VASP, given its energies by single points in our DFT code, corrected for its size, and set against HSE06's band edges", "program": "VASP 6.6.1 for the supercells' structures, with our DFT code for their energies, our DFT code for the band edges and the permittivity, and pydefect 0.10.1 for the correction", "known_error": "Twenty donors' levels were 0.15 eV from measured ones on average, but the seven deeper than 0.1 eV were 0.4 off and the worst 1.4; formation energies were 0.5 eV off for Schottky and Frenkel pairs, nearly all in halides, and a like calculation of neutral oxygen vacancies was 0.8 eV off. All those tests but the oxygen vacancies' had VASP's energies for the supercells, and not our DFT code's. The cells weren't relaxed again in our DFT code, which would usually change the energies only slightly."}, "notes": ["Charges from +1 to −1 were calculated, in a supercell of 50 atoms whose images lie 9.5 Å apart. There, at one mean-value k-point, away from Γ, VASP relaxed ten defect structures with PBEsol, and then, with r²SCAN, the best at each charge that the defect held. A relaxation stops, often at its first step in the second functional, once it is predicted to gain under 4 meV more in the first or 8 meV in the second, and that gain is counted. One that runs out of steps may have up to 50 meV left. The size correction (after Kumagai and Oba) uses a static permittivity of 18 to 23 by axis.", "The remaining notes are on the crystal's structure and ground state.", "The gap in r²SCAN is typically 20 to 30% too narrow, by our tests."], "caution": "Some of these results are doubtful; see the notes after them.", "structure": {"cell": {"a": 8.044, "c": 5.101}, "sites": [["Sr", "8h", 0.2021, 0.3995, 0], ["Ca", "2a", 0, 0, 0], ["O", "2b", 0, 0, 0.5], ["O", "8h", 0.0952, 0.7102, 0]], "relaxed_in": "r²SCAN", "starting_structure": "a calculated one from the Alexandria database"}, "values": {"host_band_gap_eV": 4.89, "stable_charges": [1, 0], "further_charges_may_be_stable": true, "transition_levels": [{"charges": "+1/0", "above_valence_band_eV": 4.87, "below_conduction_band_eV": 0.02, "kind": "shallow donor"}], "formation_energy_with_fermi_level_at_valence_band_top_eV": {"+1": -4.11, "0": 0.76}, "formation_energy_with_fermi_level_in_mid_gap_eV": -1.67, "growth_for_these_energies": {"favours_the_defect": "most", "chemical_potentials_from_elements_at_0_K_eV": {"La": -0.28, "Ca": -0.49}, "in_equilibrium_with": ["the phases into which the crystal would decompose, in its place", "elemental Sr", "solid CaO from the Materials Project", "solid SrO from the Materials Project", "solid La₂O₃ from the Materials Project"]}}, "ground_state": {"method": "r²SCAN", "program": "our DFT code", "energy_above_hull_meV_per_atom": 20, "magnetic_order": "none"}, "notes_on_the_results": {"notes": ["Aligned by the mean electrostatic potential, HSE06's valence-band top lies 0.74 eV below r²SCAN's, and its conduction-band bottom 0.32 eV above r²SCAN's, whose gap is 3.83 eV with the supercell's settings. Unless it is said below, a deep level stays put while those edges move, so its depth changes by that edge's shift.", "The formation energies and levels are from single points in our DFT code with r²SCAN, at the same k-point, on the structures that VASP relaxed: the perfect cell's and the defect's at a charge of +1. The elements' energies are our DFT code's too, as the chemical potentials are. The structures, the spins, the orbitals that decide which states count and the band masses are VASP's. So are r²SCAN's own gap and band edges above.", "The level (+1/0) is shallow: no deeper state of its electron was found by a search that began in PBEsol, and a hydrogen-like model with a calculated band mass of 0.53 free-electron masses binds it by roughly 0.02 eV.", "At a charge of +1, it has 6 O at 2.45 to 2.50 Å, where Ca had 6 O at 2.45 to 2.55 Å.", "These energies put the crystal 20 meV per atom above its competing phases of other formulas, which is within the functional's error, so it is taken as level with them, which narrows the chemical potentials' range or fixes them.", "Where La has a partly filled d or f shell, its levels are less sure, since r²SCAN misplaces such a shell. At a charge of −1 the extra electrons spread widely from each of the search's usual starting structures that settled in PBEsol, whose conduction band lies too low. So four distorted starting structures were relaxed again at a k-point where that band lies 0.66 eV higher. None gave a settled structure with those electrons localised in the gap. A DX centre isn't ruled out.", "O₂ is taken as no richer than at 1000 K and 1 bar, and all else is at 0 K. With the Fermi level less than 4.11 eV above the valence-band top its energy is below zero, so it would form until it had pushed the Fermi level back.", "Only the nearest neighbours are listed, so longer bonds may be left out. HSE06 often makes so wide a gap too narrow, by a few tenths of an eV or, in the widest, by over 2 eV, so levels may lie further from one edge or both than is given, and one just inside the true gap may be missed. The edges' error also passes into the formation energies of charged states, and of those with a shallow or localised carrier."]}, "run_times": {"this_property": ["Our DFT code, r²SCAN single point, 3 runs: from 6 s (10 atoms, 48 k-points) to 19 s (50 atoms, 1 k-point, charged cell) on 4 vCPUs, summing to 37 s.", "Our DFT code, HSE06 single point with band energies (10 atoms, 45 k-points, bands at 2 k-points): 27 s on 16 vCPUs (AMD EPYC).", "Our DFT code, r²SCAN single point with band energies (10 atoms, 6×6×6 k-mesh, bands at 4 k-points): 10 s on 4 vCPUs (AMD EPYC).", "Our DFT code, r²SCAN DFPT Γ-point phonons, permittivity and Born charges with their ground state (10 atoms, 48 k-points, further k-points of its own for the field's response): 15 s on 16 vCPUs (AMD EPYC).", "pydefect, finite-size charge corrections, 9 runs: 2 to 3 s each on 4 vCPUs (AMD EPYC), summing to 20 s.", "Its runs, timed or not, include those on the perfect crystal, and any on an element, but not those behind its hull of competing phases."]}}